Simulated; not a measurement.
{"formula": "Ag2CuSb", "space_group": "P4/mmm", "property": "band gap", "method": {"name": "HSE06, without phonons or spin–orbit coupling, but for the values that name the coupling", "program": "dft", "known_error": "In our tests HSE06 closed several narrow gaps, of up to 0.3 eV, and an optical one of 0.75 eV. A zero can also be false where the real crystal has a lower symmetry."}, "values": {"band_gap_eV": 0.0, "band_gap_with_spin_orbit_eV": 0.0}, "structure": {"cell": {"a": 4.056, "c": 4.322}, "sites": [["Ag", "2e", 0, 0.5, 0.5], ["Cu", "1a", 0, 0, 0], ["Sb", "1c", 0.5, 0.5, 0]], "relaxed_in": "r²SCAN", "starting_structure": "a calculated one from the Alexandria database"}, "ground_state": {"method": "r²SCAN", "program": "dft", "energy_above_hull_meV_per_atom": 131, "band_gap_eV": 0.0, "band_gap_with_spin_orbit_eV": 0.0, "magnetic_order": "none"}, "notes_on_the_results": {"notes": ["When HSE06 is made self-consistent with spin–orbit coupling, there is still no gap."]}, "run_times": {"this_property": ["HSE06 single point with band energies (4 atoms, 250 k-points, bands at 12 k-points): 10 s on 16 vCPUs (AMD EPYC).", "r²SCAN+SOC single point with band energies (4 atoms, 360 k-points, with a search for the band edges over many further k-points): 6 s on 16 vCPUs (AMD EPYC).", "HSE06+SOC single point with band energies (4 atoms, 250 k-points, bands at 3 k-points): 47 s on 16 vCPUs (Intel Xeon).", "Together these used 17 vCPU-minutes."]}}